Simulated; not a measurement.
{"formula": "C18H24CdN10O6", "space_group": "P-1", "property": "Seebeck coefficient against doping and temperature", "of": {"carriers": "electrons"}, "method": {"name": "Boltzmann equation at a constant relaxation time, on r²SCAN's bands with spin–orbit coupling and without rVV10", "program": "The DFT code and BoltzTraP2 26.3.1", "known_error": "In our only tests with gaps over 1 eV in r²SCAN, on three oxides and TiCoSb, whose gaps reach 2.2 eV, it fell short of all 14 measured coefficients, typically by a third. Our checks add no k-points between the lines that a note describes, so a value can occasionally be off by several times what they show, above all where many bands cross near an edge, as in a supercell."}, "notes": ["Each mass is that of one parabolic band with as many electrons and the same conductivity or Seebeck coefficient.", "The values without an axis are for grains of all orientations side by side. In so low a symmetry the axes are the conductivity's principal ones, which are found anew at each doping and temperature.", "While one sign of carrier conducts, the coefficient depends on how the relaxation time changes with energy, and not on its length. The second set of values has scattering in proportion to the density of states, which in doped crystals missed measurements by more, nearly always falling short, and sometimes had the wrong sign.", "The highest power factor is sought among the dopings of 10¹⁷ to 10²¹ per cm³ that give the coefficient the carriers' own sign, and leave the Fermi level within 0.5 eV of the gap.", "Doping only moves the Fermi level in the static crystal's bands, which is crude at 10²¹ per cm³. Phonon drag and polarons are left out, and whether the crystal can be so doped or so heated isn't calculated.", "The remaining notes are on the crystal's structure and ground state.", "The gap in r²SCAN+rVV10 is typically 20 to 30% too narrow, by our tests."], "caution": "Some of these results are doubtful; see the notes after them.", "values": {"net_doping_per_cm3": [1e+18, 1e+19, 1e+20, 1e+21], "seebeck_coefficient_microvolt_per_K": {"300 K": [-748, -549, -350, -148], "600 K": [-767, -568, -369, -162], "900 K": [-769, -571, -372, -163]}, "seebeck_coefficient_with_scattering_by_density_of_states_microvolt_per_K": {"300 K": [-764, -566, -367, -166], "600 K": [-773, -574, -375, -167], "900 K": [-772, -574, -374, -165]}, "seebeck_coefficient_by_axis_microvolt_per_K": {"best conducting": {"300 K": [-747, -548, -350, -147], "600 K": [-765, -567, -368, -160], "900 K": [-768, -570, -370, -162]}, "second": {"300 K": [-748, -550, -351, -150], "600 K": [-768, -570, -371, -164], "900 K": [-771, -572, -373, -164]}, "third": {"300 K": [-750, -552, -353, -151], "600 K": [-770, -571, -372, -165], "900 K": [-772, -573, -374, -166]}}, "conductivity_over_relaxation_time_1e18_per_ohm_m_s": {"300 K": [0.00054, 0.0054, 0.053, 0.45], "600 K": [0.00031, 0.0031, 0.03, 0.27], "900 K": [0.00021, 0.0021, 0.021, 0.19]}, "conductivity_over_relaxation_time_by_axis_1e18_per_ohm_m_s": {"best conducting": {"300 K": [0.001, 0.01, 0.1, 0.85], "600 K": [0.00057, 0.0057, 0.056, 0.49], "900 K": [0.0004, 0.004, 0.039, 0.34]}, "second": {"300 K": [0.00037, 0.0037, 0.036, 0.3], "600 K": [0.00021, 0.0021, 0.021, 0.18], "900 K": [0.00015, 0.0015, 0.015, 0.13]}, "third": {"300 K": [0.00024, 0.0024, 0.023, 0.2], "600 K": [0.00014, 0.0014, 0.013, 0.12], "900 K": [9.6e-05, 0.00096, 0.0095, 0.084]}}, "fermi_level_above_the_conduction_band_bottom_eV": {"300 K": [-0.19, -0.13, -0.07, -0.01], "600 K": [-0.42, -0.3, -0.18, -0.05], "900 K": [-0.65, -0.47, -0.29, -0.1]}, "conductivity_mass_in_electron_masses": {"300 K": [52, 52, 53, 63], "600 K": [92, 92, 93, 110], "900 K": [130, 130, 130, 150]}, "seebeck_mass_in_electron_masses": {"300 K": [7.2, 7.1, 7.0, 6.0], "600 K": [4.1, 4.1, 4.1, 3.4], "900 K": [2.8, 2.8, 2.8, 2.3]}, "highest_power_factor_over_relaxation_time_1e10_W_per_m_K2_s": {"300 K": 1.1, "600 K": 0.74, "900 K": 0.53}, "doping_at_that_power_factor_per_cm3": {"300 K": 6e+20, "600 K": 7e+20, "900 K": 7e+20}, "seebeck_coefficient_at_that_power_factor_microvolt_per_K": {"300 K": -196, "600 K": -202, "900 K": -203}, "gap_of_these_bands_eV": 3.71}, "structure": {"cell": {"a": 7.769, "b": 9.169, "c": 9.436, "alpha": 61.1, "beta": 74.18, "gamma": 67.22}, "sites": [["Cd", "1a", 0, 0, 0], ["C", "2i", 0.0084, 0.277, 0.2991], ["C", "2i", 0.0251, 0.197, 0.5917], ["C", "2i", 0.0446, 0.5806, 0.1422], ["C", "2i", 0.199, 0.2417, 0.5639], ["C", "2i", 0.2229, 0.8268, 0.46], ["C", "2i", 0.2296, 0.8789, 0.2975], ["C", "2i", 0.2374, 0.4418, 0.835], ["C", "2i", 0.2407, 0.2718, 0.9231], ["C", "2i", 0.2467, 0.5333, 0.1554], ["O", "2i", 0.3152, 0.7995, 0.7783], ["O", "2i", 0.3312, 0.9106, 0.931], ["O", "2i", 0.4539, 0.1004, 0.2687], ["N", "2i", 0.0563, 0.5347, 0.7938], ["N", "2i", 0.0607, 0.779, 0.5293], ["N", "2i", 0.0652, 0.2588, 0.9369], ["N", "2i", 0.0748, 0.8651, 0.2662], ["N", "2i", 0.3984, 0.8693, 0.8119], ["H", "2i", 0.0428, 0.7828, 0.7499], ["H", "2i", 0.1608, 0.2319, 0.2857], ["H", "2i", 0.1749, 0.3829, 0.495], ["H", "2i", 0.2661, 0.599, 0.2178], ["H", "2i", 0.2436, 0.2028, 0.68], ["H", "2i", 0.3128, 0.1776, 0.4956], ["H", "2i", 0.3201, 0.5793, 0.0333], ["H", "2i", 0.3102, 0.3932, 0.2194], ["H", "2i", 0.3119, 0.8228, 0.5326], ["H", "2i", 0.3339, 0.9271, 0.2022], ["H", "2i", 0.3424, 0.5065, 0.7988], ["H", "2i", 0.3574, 0.1597, 0.9762]], "relaxed_in": "r²SCAN+rVV10", "starting_structure": "a measured one from the Crystallography Open Database"}, "ground_state": {"method": "r²SCAN+rVV10", "program": "dft", "energy_above_hull_meV_per_atom": 298, "magnetic_order": "none"}, "notes_on_the_results": {"notes": ["The electrons are so heavy that they may hop rather than move in bands, which the calculation assumes.", "The bands have a gap of 3.71 eV, against a gap of 3.71 eV without spin–orbit coupling.", "Within 0.3 eV of their bottom, the conduction bands have minima at the zone-boundary point k = (0.5, 0, 0) (one valley) and at the zone-boundary point k = (0.5, 0, 0.5) (one valley, 0.04 eV higher). Here k is in the reciprocal axes of the conventional cell. Valleys with a barrier of under 15 meV between them count as one. Where two bands cross, the interpolation can make the crossing look like a valley.", "The sums count the calculated bands' states within 1.2 eV of the band edges, with BoltzTraP2's limit on the Fermi function's argument (fd._FD_XMAX) set to 60. For the second set, our script finds the mean squared velocity at each energy in bins of 0.005 meV, on up to eight randomly shifted k-meshes.", "BoltzTraP2 interpolated the bands from 162 k-points that symmetry leaves distinct, and misses further points near the edges by about 1 meV. The crystal's lattice planes lie up to 8.2 Å apart, so each k-point near a band edge was put on a line of 16 across the zone, at right angles to those planes. As a check, the sums were repeated with lines of half as many, and with a Fourier series that is smoother from one line to the next, each time with other random shifts. That changes the given tables of Seebeck coefficients and conductivities by 4% or less, with a coefficient's size taken as at least 86 μV/K and at most 500.", "The remaining notes are on the crystal's structure and ground state.", "Its volume ends 5% smaller than in the measured structure from which it began. The calculation leaves out thermal and zero-point expansion."]}, "run_times": {"this_property": ["r²SCAN single point, 2 runs (59 atoms): 11 s (3×3×3 k-mesh) and 16 s (80 k-points) on 16 vCPUs (AMD EPYC).", "r²SCAN single point with band energies, 2 runs (59 atoms, 3×3×3 k-mesh): 17 s (bands at 38 k-points) and 27 s (bands at 93 k-points) on 16 vCPUs (AMD EPYC).", "r²SCAN+SOC single point with band energies, 2 runs (59 atoms, 3×3×3 k-mesh): 71 s (bands at 42 k-points) and 75 s (bands at 40 k-points) on 16 vCPUs (Intel Xeon).", "r²SCAN+SOC single point with band energies (59 atoms, 3×3×3 k-mesh, bands at 126 k-points): 3.6 min on 16 vCPUs (Intel Xeon).", "BoltzTraP2, band interpolation and Boltzmann transport, 3 runs (59 atoms, 11 bands): from 10 s to 10 s (both of those: 162 irreducible k-points) on 4 vCPUs (AMD EPYC), summing to 30 s.", "BoltzTraP2, band interpolation and search for valleys (59 atoms, 11 bands, 42 irreducible k-points): 3 s on 4 vCPUs (Intel Xeon).", "Together these used 2.0 vCPU-hours."]}}